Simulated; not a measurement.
{"material": "amorphous Hf₆₀Al₄₀ oxide", "family": "amorphous high-κ oxides", "design": {"base": "Hf", "second": "Al", "second_percent": 40, "third": null, "third_percent": 0, "fourth": null, "fourth_percent": 0, "nitrogen": 0}, "nominal_atomic_percent": {"Al": 14.29, "Hf": 21.43, "O": 64.29}, "method": "One cell of this glass, which learned potentials quenched from the melt and DFT then relaxed. One cell's values scatter about the glass's. Springs kept the hot anions from pairing. So fast a quench leaves more disorder than a real glass has, and the composition may really crystallise or unmix. VASP then calculated the cells in r²SCAN+rVV10 at one k-point, without spin. A cell counts as relaxed if no force is over 0.15 eV/Å. A learned potential proposes how the ions follow a strain or a field, and directions in which it slides are pinned. That can leave one cell's modulus a fifth too high. The moduli are Voigt's averages, an upper bound. Neighbours are counted within 1.32 times the cation's usual distance to its three nearest anions, and their means are over the cations. The mean bond length averages each kind of bond's median. The formation energy is from the elements' crystals and molecules, whose runs had their own cutoff and k-meshes, with no correction. The electrons' responses are plain r²SCAN's. The spectrum is of independent electrons on a finer mesh, with the empty bands raised by HSE06's shift. Tauc's line is fitted where α is 30,000 to 200,000 per cm, and no gap is given where it ends well below the cells' lowest transitions. The index is at 633 nm, from ε∞ in a finite field, with that spectrum's dispersion.", "check_against_measurements": {"summary": "Against measurements on dense films and bulk glasses of oxides and oxynitrides, this method's mean error, and its root-mean-square error in a change, were: density 1% low and 5% (45 cases); Young's modulus 18% low and 21% (29 cases); index 1% high and 3% (34 cases); dielectric constant κ 3% low and 37% (76 cases); Tauc gap 13% low and 23% (31 cases, and 1 with no value). Over amorphous materials of all sorts, they were 1% high and 2% for 50 bond lengths, and 1% high and 13% for 53 coordination numbers. No formation energy or thermal conductivity was compared.", "properties": {"density": {"bar": "met", "least_change_taken_as_resolved": "12%"}, "Young's modulus": {"bar": "missed, with an error in a change of 21% (23% among films), against a bar of 11% and 64% for predicting no change", "least_change_taken_as_resolved": "26%"}, "refractive index": {"bar": "missed, with an error in a change of 4.1% among films, against a bar of 3.5% and 19% for predicting no change", "least_change_taken_as_resolved": "7%"}, "dielectric constant κ": {"bar": "missed, with an error in a change of 37% (45% among films), against a bar of 15% and 90% for predicting no change", "least_change_taken_as_resolved": "57%"}, "Tauc gap": {"bar": "missed, with an error in a change of 23%, against a bar of 9% and 39% for predicting no change", "least_change_taken_as_resolved": "26%"}, "mean bond length": {"bar": "missed, with an error in a change of 2.7% among films, against a bar of 2% and 22% for predicting no change", "least_change_taken_as_resolved": "4%"}, "mean coordination number": {"bar": "missed, with an error in a change of 13% (15% among films), against a bar of 10% and 69% for predicting no change", "least_change_taken_as_resolved": "17%"}}}, "atoms_in_the_cell": {"Al": 14, "Hf": 21, "O": 63}, "density_g_per_cm3": 7.965, "youngs_modulus_gpa": 152.431, "mean_coordination": 6.2, "mean_bond_length_angstrom": 2.052, "formation_energy_ev_per_atom": -3.543, "static_dielectric_constant": 17.875, "refractive_index": 2.012, "tauc_gap_ev": 5.556, "bulk_modulus_gpa": 149.418, "shear_modulus_gpa": 57.306, "electronic_dielectric_constant": 3.948, "hse06_gap_between_levels_at_gamma_ev": 5.494, "failures": [], "structure_from_the_learned_potential": {"cubic_cell_side_angstrom": 10.243, "positions_angstrom": {"Al": [[6.931, 7.484, 9.447], [8.991, 1.668, 2.611], [1.605, 1.261, 3.208], [1.758, 7.953, 7.525], [3.184, 4.395, 10.117], [6.72, 9.942, 7.627], [0.637, 5.056, 9.191], [4.268, 6.908, 10.093], [0.853, 7.093, 2.4], [2.015, 6.212, 4.77], [3.683, 5.37, 2.754], [0.011, 5.212, 6.694], [1.381, 7.561, 10.19], [9.984, 10.023, 7.989]], "Hf": [[8.328, 5.111, 4.251], [6.945, 0.535, 0.847], [8.211, 2.141, 5.63], [7.819, 4.444, 1.095], [0.994, 2.602, 5.64], [3.968, 9.622, 9.081], [3.85, 1.945, 1.143], [0.745, 3.962, 1.985], [8.176, 7.929, 1.962], [8.887, 2.582, 9.009], [6.549, 9.876, 4.34], [3.695, 0.668, 5.948], [3.397, 4.798, 6.753], [5.259, 7.121, 4.969], [6.5, 5.224, 7.572], [5.744, 2.389, 8.627], [8.351, 7.782, 6.381], [0.327, 9.464, 4.675], [3.917, 8.957, 2.428], [5.764, 2.936, 3.536], [0.615, 10.131, 0.759]], "O": [[7.287, 1.038, 8.975], [8.387, 9.252, 7.799], [4.581, 8.461, 0.576], [6.994, 3.643, 4.991], [5.04, 1.432, 4.696], [0.969, 9.881, 2.817], [2.216, 8.045, 1.503], [10.123, 8.111, 1.152], [10.16, 3.945, 7.974], [4.951, 0.753, 7.594], [0.364, 8.856, 6.637], [9.951, 0.882, 9.462], [3.808, 5.629, 0.932], [8.642, 9.076, 4.679], [0.799, 8.904, 9.133], [6.449, 8.539, 6.062], [4.405, 3.23, 9.817], [1.184, 7.676, 4.092], [8.206, 2.186, 0.908], [1.81, 5.555, 2.979], [5.831, 2.161, 1.7], [2.559, 0.371, 0.151], [9.379, 6.276, 2.772], [7.442, 1.499, 3.668], [2.896, 7.553, 9.103], [7.586, 3.097, 7.416], [5.052, 3.749, 7.314], [2.214, 3.282, 0.806], [1.503, 4.727, 5.806], [0.502, 6.438, 8.023], [7.378, 8.807, 0.317], [2.541, 6.92, 6.305], [0.449, 1.779, 1.806], [1.848, 0.675, 5.027], [2.444, 4.766, 8.599], [6.807, 7.774, 3.524], [7.706, 6.416, 0.63], [9.868, 1.42, 6.967], [1.541, 2.986, 3.706], [5.056, 0.818, 10.097], [9.828, 1.377, 4.338], [4.073, 3.627, 2.665], [2.863, 2.559, 6.443], [2.889, 9.5, 7.331], [9.499, 3.856, 5.486], [1.126, 5.872, 0.467], [5.787, 8.758, 8.585], [3.776, 5.369, 4.686], [3.248, 0.769, 2.675], [8.668, 10.151, 1.97], [7.06, 6.087, 5.618], [7.845, 6.681, 8.078], [4.477, 9.13, 4.633], [5.792, 9.891, 2.396], [4.244, 7.072, 3.107], [6.752, 4.768, 2.774], [4.907, 6.199, 6.813], [7.083, 0.643, 6.148], [9.732, 4.085, 0.159], [5.627, 6.208, 9.262], [9.531, 6.343, 5.554], [9.1, 3.634, 2.783], [7.063, 3.886, 9.549]]}}, "structure_relaxed_by_dft": {"cubic_cell_side_angstrom": 10.229, "positions_angstrom": {"Al": [[6.929, 7.466, 9.448], [8.974, 1.672, 2.606], [1.605, 1.27, 3.205], [1.767, 7.942, 7.505], [3.185, 4.383, 10.1], [6.706, 9.919, 7.611], [0.633, 5.04, 9.178], [4.26, 6.899, 10.081], [0.854, 7.077, 2.384], [2.01, 6.211, 4.755], [3.686, 5.36, 2.754], [0.016, 5.213, 6.681], [1.37, 7.544, 10.16], [9.976, 10.013, 7.98]], "Hf": [[8.306, 5.108, 4.251], [6.939, 0.527, 0.839], [8.201, 2.139, 5.615], [7.789, 4.422, 1.094], [0.993, 2.612, 5.637], [3.973, 9.604, 9.074], [3.85, 1.944, 1.134], [0.74, 3.964, 1.978], [8.164, 7.912, 1.97], [8.876, 2.574, 8.996], [6.534, 9.87, 4.338], [3.681, 0.663, 5.944], [3.403, 4.791, 6.737], [5.237, 7.119, 4.973], [6.5, 5.217, 7.564], [5.739, 2.384, 8.602], [8.34, 7.777, 6.368], [0.319, 9.464, 4.663], [3.897, 8.957, 2.427], [5.745, 2.931, 3.539], [0.621, 10.113, 0.763]], "O": [[7.282, 1.029, 8.96], [8.382, 9.24, 7.786], [4.577, 8.449, 0.578], [6.979, 3.645, 4.989], [5.046, 1.416, 4.7], [0.987, 9.869, 2.809], [2.206, 8.045, 1.476], [10.099, 8.096, 1.154], [10.153, 3.935, 7.951], [4.949, 0.73, 7.579], [0.364, 8.84, 6.619], [9.94, 0.886, 9.451], [3.783, 5.626, 0.934], [8.617, 9.066, 4.662], [0.794, 8.896, 9.119], [6.431, 8.54, 6.062], [4.407, 3.226, 9.805], [1.174, 7.67, 4.076], [8.194, 2.184, 0.906], [1.815, 5.548, 2.975], [5.831, 2.142, 1.711], [2.571, 0.376, 0.153], [9.371, 6.248, 2.762], [7.433, 1.509, 3.671], [2.895, 7.544, 9.081], [7.574, 3.093, 7.405], [5.049, 3.745, 7.301], [2.205, 3.278, 0.797], [1.506, 4.727, 5.79], [0.517, 6.432, 8.01], [7.383, 8.789, 0.321], [2.558, 6.916, 6.279], [0.446, 1.778, 1.804], [1.841, 0.681, 5.018], [2.44, 4.757, 8.587], [6.792, 7.74, 3.532], [7.69, 6.398, 0.64], [9.856, 1.415, 6.957], [1.534, 2.994, 3.698], [5.058, 0.82, 10.08], [9.815, 1.373, 4.327], [4.061, 3.617, 2.646], [2.866, 2.561, 6.43], [2.871, 9.492, 7.324], [9.483, 3.856, 5.48], [1.106, 5.861, 0.475], [5.787, 8.733, 8.583], [3.796, 5.339, 4.677], [3.249, 0.785, 2.679], [8.649, 10.138, 1.982], [7.053, 6.087, 5.628], [7.842, 6.674, 8.075], [4.456, 9.122, 4.628], [5.78, 9.865, 2.397], [4.219, 7.07, 3.11], [6.726, 4.757, 2.771], [4.905, 6.194, 6.818], [7.084, 0.645, 6.149], [9.712, 4.077, 0.149], [5.621, 6.19, 9.261], [9.524, 6.339, 5.539], [9.078, 3.625, 2.779], [7.045, 3.866, 9.531]]}}, "run_times": ["melt and quench on the learned potential PET-MAD-S 1.6 (with VASP's single points, to correct its pressure), 6 runs (98 atoms): 2,858 to 6,653 s each on 4 vCPUs (Intel Xeon).", "r²SCAN+rVV10 relaxation in VASP, 6 runs (98 atoms): 214 to 661 s each on 16 vCPUs (AMD EPYC).", "r²SCAN response to a field in VASP, 4 runs (98 atoms): 679 to 1,052 s each on 16 vCPUs (AMD EPYC).", "r²SCAN+rVV10 force constants in VASP, 4 runs (98 atoms): 502 to 835 s each on 16 vCPUs (AMD EPYC, Intel Xeon).", "r²SCAN+rVV10 elastic constants in VASP, 6 runs (98 atoms): 695 to 1,379 s each on 16 vCPUs (AMD EPYC, Intel Xeon).", "HSE06 levels in VASP, 4 runs (98 atoms): 125 to 181 s each on 16 vCPUs (AMD EPYC).", "r²SCAN optical spectrum in VASP, 4 runs (98 atoms): 430 to 531 s each on 16 vCPUs (AMD EPYC)."]}